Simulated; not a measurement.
{"material": "ZrO2 with Y on 6.25% of the cation sites and compensating vacancies on 1.56% of the O sites, stress-free", "series": ["Fluorite oxides with 2 Y on cation sites and 1 anion vacancy, in a cell of 32 formula units, stress-free: the host changes", "ZrO2 with 2 X on cation sites and 1 anion vacancy, in a cell of 32 formula units, stress-free: the element X changes", "ZrO2 with 2n Y on cation sites and n anion vacancies, in a cell of 32 formula units, stress-free: the number n changes", "ZrO2 with 2 Y on cation sites and 1 anion vacancy, in a cell of 32 formula units, stress-free: the dopants' arrangement changes"], "method": "Plane-wave PAW DFT in our DFT code, with static nuclei, in a neutral periodic cell of 32 formula units, Zr30Y2O63. Structures were searched with the learned potential PET-MAD, which also proposed the steps, and relaxed on r²SCAN+rVV10's forces at the k-point (¼, ¼, ¼). Values in r²SCAN, PBEsol and LDA are each relaxed again in that functional, on its own lattice, and HSE06's are single points on the r²SCAN+rVV10 structures. Energies, gaps and charges are taken on four k-points that include Γ, after a search for lower electronic states, which also tries spin in the main method, and in the others if the gap is narrow. A gap is between the last filled and the first empty level there, a defect's included. The smooth cutoff is centred at 570 eV, or 510 eV in HSE06. The cell's edges are free and its angles held, but for the monoclinic phase's own. The polar phase's long axis is a, its polar and spacer layers alternate along b, and its polar axis is c. Space groups are those of the pure oxides. Each phase was tested for a plateau by relaxing its atoms further, towards 0.001 eV/Å, and then its cell if they moved, and any fall of over 0.5 meV per formula unit was kept. The cations are in one fixed quasi-random arrangement. Coordinations are Hoppe's effective ones, with their weighted bond lengths. PET-MAD tried each compensating vacancy or guest anion on each site in turn, separately in each stress-free phase. The search for the tetragonal phase leans against forms in which Hf and Zr lose their eighth bond, and of two searches for a sevenfold phase, one that keeps it whole is preferred to one that half collapses. Two cells' levels are lined up by the mean electrostatic potential at their O atoms. There is no vibrational, surface or interface energy.", "known_errors": ["The checks against measurements give mean differences, for r²SCAN+rVV10 unless another method is named. Our marks were set beforehand. A value's is in brackets, and changes between compositions or stresses have to be within 50% of their size, with 80% going the right way.", "The polar phase's lattice constants, against measured ones of HfO2 with Ce, Y or Zr and of ZrO2: 0.6% off on 16 values (mark 1%). This met our marks.", "The HSE06 gap, against a film of Hf0.5Zr0.5O2: 6% too high on 1 value (mark 10%). This met our marks.", "The tetragonal phase's energy over the monoclinic's at 0 K, against the heats of that change in hot HfO2 and ZrO2: 28% too high on 2 values (mark 30%); the change is 98% off. This missed our marks.", "Whether the dopants with which one lab found a high remanent polarisation (Y, La, Sr, Ba, Nd, Sm and Er) favour polar over monoclinic HfO2, at 6.25%, more than those with a low one (Al, Ga, In, Mg, Co and Ni): 42 of 42 pairs go the right way. This met our marks. The order within either group wasn't tested.", "Which way HfO2's phases move with more Y, Sr, Ba, Mg or Ce, against experiment: 5 of 6 go the right way. This met our marks. The wrong one is Mg's.", "Other dopants weren't checked, nor the effects of vacancies or strain.", "VASP's r²SCAN+rVV10 differs by 6% on 23 energies (of 36 meV per formula unit on average).", "In undoped crystals, on 33 energies (of 47 meV per formula unit on average), the differences from the RPA are 6% for r²SCAN+rVV10, 33% for r²SCAN, 13% for PBEsol, 35% for LDA and 50% for HSE06.", "A doped cell's stress-free phases are searched twice, the second time harder. So a lower form may remain.", "Another quasi-random arrangement of the dopants changed 84 energies between phases by 24% on average, and 28 meV per formula unit at most."], "energy_over_the_polar_phase_meV_per_formula_unit": {"monoclinic (P2₁/c)": {"r²SCAN+rVV10": -25.3, "r²SCAN": -42.3, "PBEsol": -43.8, "LDA": -29.2, "HSE06": -56.9, "methods_agree_on_the_sign": "yes"}, "antipolar orthorhombic (Pbca)": {"r²SCAN+rVV10": -8.7, "r²SCAN": -5.2, "PBEsol": -6.5, "LDA": -8.3, "HSE06": -2.7, "methods_agree_on_the_sign": "yes"}, "tetragonal (P4₂/nmc)": {"r²SCAN+rVV10": -2.8, "r²SCAN": 3.9, "PBEsol": -2.4, "LDA": -22.9, "HSE06": 4.4, "methods_agree_on_the_sign": "no"}}, "lowest_of_these": {"r²SCAN+rVV10": "monoclinic", "r²SCAN": "monoclinic", "PBEsol": "monoclinic", "LDA": "monoclinic", "HSE06": "monoclinic"}, "r²SCAN+rVV10_over_the_polar_phase_in_two_other_quasi_random_arrangements_searched_once_meV_per_formula_unit": [{"monoclinic": -27.8, "antipolar": -11.0, "tetragonal": -6.3}, {"monoclinic": -26.1, "antipolar": -9.4, "tetragonal": -4.9}], "changes": {"from": "ZrO2, stress-free", "the monoclinic (P2₁/c) phase's energy over the polar phase's, in meV per formula unit": {"r²SCAN+rVV10": 8.9, "r²SCAN": 8.1, "PBEsol": 8.9, "LDA": 10.3, "HSE06": 5.8, "methods_agree_on_the_sign": "yes"}, "the antipolar orthorhombic (Pbca) phase's energy over the polar phase's, in meV per formula unit": {"r²SCAN+rVV10": 5.1, "r²SCAN": 4.8, "PBEsol": 4.7, "LDA": 4.9, "HSE06": 4.7, "methods_agree_on_the_sign": "yes"}, "the tetragonal (P4₂/nmc) phase's energy over the polar phase's, in meV per formula unit": {"r²SCAN+rVV10": -29.6, "r²SCAN": -26.5, "PBEsol": -28.4, "LDA": -33.0, "HSE06": -27.3, "methods_agree_on_the_sign": "yes"}, "the polar phase's gap, in eV": {"r²SCAN+rVV10": -0.67, "r²SCAN": -0.59, "PBEsol": -0.53, "LDA": -0.59, "HSE06": -0.69, "methods_agree_on_the_sign": "yes"}, "the polar phase's last filled and first empty levels, in eV": {"HSE06": [0.0, -0.68]}}, "phases": {"polar orthorhombic (Pca2₁)": {"search": "PET-MAD relaxed 91 starts, of which 91 kept this phase, and r²SCAN+rVV10 refined 18.", "r²SCAN+rVV10": {"a_b_c_A": [5.281, 5.076, 5.111], "volume_per_cation_site_A3": 34.25, "by_element": {"Y": {"coordination": 6.4, "bond_A": 2.26, "bader_charge_e": 2.24}, "Zr": {"coordination": 6.6, "bond_A": 2.144, "bader_charge_e": 2.69}, "O": {"coordination": 3.4, "bond_A": 2.148, "bader_charge_e": -1.35}}, "mean_anion_shifts_from_fluorite_A": {"tetragonal_along_a": 0.345, "polar_along_c": 0.269, "antipolar_along_c": 0.263}, "rms_shift_from_the_pure_phase_A": 0.1}, "r²SCAN": {"a_b_c_A": [5.296, 5.088, 5.125]}, "PBEsol": {"a_b_c_A": [5.265, 5.066, 5.099]}, "LDA": {"a_b_c_A": [5.22, 5.032, 5.06]}, "gap_eV": {"r²SCAN+rVV10": 3.73, "r²SCAN": 3.81, "PBEsol": 3.34, "LDA": 3.31, "HSE06": 4.83}, "lowest_sites_found": [{"what": "anion vacancy", "bonded_sites": ["Y", "Zr", "Zr"], "nearest_dopant_A": 2.0}]}, "monoclinic (P2₁/c)": {"search": "PET-MAD relaxed 91 starts, of which 91 kept this phase, and r²SCAN+rVV10 refined 14.", "r²SCAN+rVV10": {"a_b_c_A": [5.328, 5.169, 5.227], "angles_deg": [90.0, 90.0, 99.2], "volume_per_cation_site_A3": 35.53, "by_element": {"Y": {"coordination": 6.8, "bond_A": 2.27, "bader_charge_e": 2.24}, "Zr": {"coordination": 6.6, "bond_A": 2.138, "bader_charge_e": 2.68}, "O": {"coordination": 3.4, "bond_A": 2.145, "bader_charge_e": -1.35}}}, "r²SCAN": {"a_b_c_A": [5.354, 5.187, 5.228], "angles_deg": [90.0, 90.0, 99.3]}, "PBEsol": {"a_b_c_A": [5.32, 5.162, 5.214], "angles_deg": [90.0, 90.0, 99.6]}, "LDA": {"a_b_c_A": [5.268, 5.121, 5.182], "angles_deg": [90.0, 90.0, 99.5]}, "gap_eV": {"r²SCAN+rVV10": 4.02, "r²SCAN": 4.07, "PBEsol": 3.59, "LDA": 3.54, "HSE06": 5.11}, "last_filled_and_first_empty_levels'_shifts_from_the_polar_phase_eV": {"HSE06": [0.02, 0.3]}, "lowest_sites_found": [{"what": "anion vacancy", "bonded_sites": ["Zr", "Zr", "Zr"], "nearest_dopant_A": 3.6}]}, "antipolar orthorhombic (Pbca)": {"search": "PET-MAD relaxed 91 starts, of which 91 kept this phase, and r²SCAN+rVV10 refined 11.", "r²SCAN+rVV10": {"a_b_c_A": [5.271, 5.049, 5.112], "volume_per_cation_site_A3": 34.01, "by_element": {"Y": {"coordination": 6.4, "bond_A": 2.258, "bader_charge_e": 2.23}, "Zr": {"coordination": 6.7, "bond_A": 2.147, "bader_charge_e": 2.69}, "O": {"coordination": 3.4, "bond_A": 2.15, "bader_charge_e": -1.35}}}, "r²SCAN": {"a_b_c_A": [5.281, 5.062, 5.126]}, "PBEsol": {"a_b_c_A": [5.258, 5.039, 5.1]}, "LDA": {"a_b_c_A": [5.22, 5.003, 5.059]}, "gap_eV": {"r²SCAN+rVV10": 3.83, "r²SCAN": 3.9, "PBEsol": 3.42, "LDA": 3.39, "HSE06": 4.92}, "last_filled_and_first_empty_levels'_shifts_from_the_polar_phase_eV": {"HSE06": [-0.1, -0.01]}, "lowest_sites_found": [{"what": "anion vacancy", "bonded_sites": ["Y", "Zr", "Zr"], "nearest_dopant_A": 2.0}]}, "tetragonal (P4₂/nmc)": {"search": "PET-MAD relaxed 91 starts, of which 91 kept this phase, and r²SCAN+rVV10 refined 11.", "r²SCAN+rVV10": {"a_b_c_A": [5.181, 5.097, 5.103], "volume_per_cation_site_A3": 33.69, "by_element": {"Y": {"coordination": 7.7, "bond_A": 2.314, "bader_charge_e": 2.26}, "Zr": {"coordination": 6.8, "bond_A": 2.159, "bader_charge_e": 2.69}, "O": {"coordination": 3.4, "bond_A": 2.167, "bader_charge_e": -1.35}}, "rms_shift_from_the_pure_phase_A": 0.12, "share_of_Hf_and_Zr_with_eight_bonds_of_those_that_vacancies_allow": 0.99}, "r²SCAN": {"a_b_c_A": [5.206, 5.108, 5.114]}, "PBEsol": {"a_b_c_A": [5.158, 5.084, 5.09]}, "LDA": {"a_b_c_A": [5.095, 5.045, 5.053]}, "gap_eV": {"r²SCAN+rVV10": 4.53, "r²SCAN": 4.55, "PBEsol": 3.95, "LDA": 3.9, "HSE06": 5.65}, "last_filled_and_first_empty_levels'_shifts_from_the_polar_phase_eV": {"HSE06": [-0.14, 0.68]}, "lowest_sites_found": [{"what": "anion vacancy", "bonded_sites": ["Zr", "Zr", "Zr", "Zr"], "nearest_dopant_A": 4.0}]}, "non-polar orthorhombic (Pbcn)": {"search": "PET-MAD relaxed 163 starts, of which 24 kept this phase, and r²SCAN+rVV10 refined 4.", "not_found": "In r²SCAN+rVV10 it relaxed to a structure nearer to the tetragonal phase. It ended 0.11 Å rms from the pure tetragonal phase, with 0 atoms over 0.7 Å from its sites, and 6% of the way to the polar phase. That end lies at +7.8 meV per formula unit from the polar phase."}}, "r²SCAN+rVV10_structure_of_the_polar_phase": {"cell_A": [[10.561, 0.0, 0.0], [0.0, 10.153, 0.0], [0.0, 0.0, 10.223]], "fractional_positions": {"Y": "0.0120 0.0047 0.0033; 0.2348 0.5138 0.2586", "Zr": "0.0150 0.0090 0.4981; 0.9832 0.2444 0.2500; 0.9822 0.2419 0.7503; 0.0157 0.5087 0.0003; 0.0142 0.5089 0.5029; 0.9851 0.7418 0.2495; 0.9836 0.7401 0.7500; 0.2354 0.0123 0.2530; 0.2324 0.0052 0.7457; 0.2589 0.2319 0.9824; 0.2637 0.2407 0.5020; 0.2342 0.5084 0.7496; 0.2648 0.7421 0.9985; 0.2649 0.7451 0.5026; 0.5152 0.0078 0.0029; 0.5161 0.0056 0.5033; 0.5025 0.2372 0.2592; 0.4864 0.2417 0.7514; 0.5135 0.5099 0.9960; 0.5123 0.5120 0.4960; 0.4847 0.7444 0.2485; 0.4849 0.7414 0.7501; 0.7403 0.0068 0.2498; 0.7347 0.0078 0.7520; 0.7647 0.2433 0.0001; 0.7668 0.2420 0.5018; 0.7328 0.5114 0.2489; 0.7327 0.5084 0.7474; 0.7667 0.7387 0.9958; 0.7656 0.7427 0.5000", "O": "0.1428 0.1505 0.1271; 0.1160 0.1478 0.3751; 0.1326 0.1431 0.6229; 0.1203 0.1471 0.8675; 0.0709 0.4039 0.1750; 0.1755 0.4068 0.4434; 0.0641 0.4113 0.6862; 0.1869 0.4105 0.9357; 0.1285 0.6539 0.1228; 0.1138 0.6472 0.3795; 0.1352 0.6432 0.6263; 0.1153 0.6394 0.8737; 0.0707 0.9126 0.1981; 0.1877 0.9162 0.4356; 0.0662 0.9075 0.6768; 0.1873 0.9038 0.9202; 0.3857 0.1401 0.1263; 0.3708 0.1105 0.3760; 0.3860 0.1086 0.6252; 0.3665 0.0998 0.8736; 0.4145 0.3564 0.4016; 0.3166 0.3391 0.6796; 0.4271 0.3422 0.9286; 0.3861 0.6095 0.1236; 0.3702 0.6198 0.3807; 0.3835 0.6051 0.6267; 0.3654 0.6076 0.8741; 0.3222 0.8522 0.1720; 0.4330 0.8468 0.4265; 0.3203 0.8411 0.6776; 0.4373 0.8398 0.9294; 0.6391 0.1422 0.1286; 0.6201 0.1405 0.3810; 0.6361 0.1437 0.6291; 0.6116 0.1429 0.8795; 0.5543 0.4077 0.1725; 0.6716 0.4017 0.4204; 0.5648 0.4063 0.6712; 0.6783 0.4068 0.9236; 0.6336 0.6434 0.1245; 0.6151 0.6440 0.3741; 0.6323 0.6423 0.6227; 0.6166 0.6435 0.8729; 0.5673 0.9141 0.1821; 0.6839 0.9079 0.4285; 0.5671 0.9084 0.6793; 0.6819 0.9105 0.9318; 0.8812 0.1147 0.1315; 0.8663 0.1068 0.3784; 0.8847 0.1064 0.6256; 0.8593 0.1124 0.8727; 0.8135 0.3466 0.1780; 0.9277 0.3442 0.4278; 0.8167 0.3429 0.6761; 0.9337 0.3395 0.9310; 0.8826 0.6059 0.1245; 0.8631 0.6063 0.3743; 0.8825 0.6070 0.6251; 0.8640 0.5982 0.8736; 0.8209 0.8437 0.1730; 0.9324 0.8406 0.4303; 0.8151 0.8407 0.6786; 0.9280 0.8292 0.9223"}}, "run_times": ["one phase's search with PET-MAD, and its r²SCAN+rVV10 relaxations in our DFT code, 15 runs (95 atoms): 563 to 1,134 s each on 4 vCPUs (AMD EPYC).", "one phase's search with PET-MAD, and its r²SCAN+rVV10 relaxations in our DFT code, 5 runs (95 atoms): 674 to 1,140 s each on 8 vCPUs (AMD EPYC).", "tighter r²SCAN+rVV10 relaxations of the phases in our DFT code, 12 runs (95 atoms): 65 to 173 s each on 8 vCPUs (Intel Xeon).", "r²SCAN+rVV10 single points in our DFT code, with a search for lower electronic states and Bader charges (95 atoms): 772 s on 16 vCPUs (AMD EPYC).", "the phases, bands and saddle relaxed again in r²SCAN, in our DFT code, with steps from PET-MAD (95 atoms): 1,764 s on 8 vCPUs (AMD EPYC).", "tighter r²SCAN relaxations of the phases in our DFT code (95 atoms): 302 s on 8 vCPUs (Intel Xeon).", "r²SCAN single points in our DFT code, with a search for lower electronic states (95 atoms): 296 s on 16 vCPUs (AMD EPYC).", "the phases, bands and saddle relaxed again in PBEsol, in our DFT code, with steps from PET-MAD (95 atoms): 1,383 s on 8 vCPUs (AMD EPYC).", "tighter PBEsol relaxations of the phases in our DFT code (95 atoms): 154 s on 8 vCPUs (Intel Xeon).", "PBEsol single points in our DFT code, with a search for lower electronic states (95 atoms): 67 s on 16 vCPUs (AMD EPYC).", "the phases, bands and saddle relaxed again in LDA, in our DFT code, with steps from PET-MAD (95 atoms): 1,410 s on 8 vCPUs (AMD EPYC).", "tighter LDA relaxations of the phases in our DFT code (95 atoms): 142 s on 8 vCPUs (Intel Xeon).", "LDA single points in our DFT code, with a search for lower electronic states (95 atoms): 59 s on 16 vCPUs (AMD EPYC).", "HSE06 single points in our DFT code, with a search for lower electronic states (95 atoms): 56 s on one H200.", "r²SCAN+rVV10 single points in our DFT code, with a search for lower electronic states, 2 runs (95 atoms): 114 to 122 s each on 8 vCPUs (AMD EPYC)."]}